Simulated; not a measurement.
{"property": "capture of carriers at a defect's level", "host": "α-quartz SiO₂", "formula": "SiO2", "space_group": "P3_221", "defect": "F on a site of O next to a vacancy of O", "symbol": "F_O–v_O", "level": "(+1/0)", "series": ["Capture at the levels of F_O–v_O in α-quartz SiO₂", "Capture at the (+1/0) level of F_O in α-quartz SiO₂, alone and with a neighbouring defect", "Capture at the (+1/0) level of v_O in α-quartz SiO₂, alone and with a neighbouring defect"], "method": "Every value is calculated by DFT, and not measured, in our plane-wave PAW DFT code. Each is under its method's name: the screened hybrid HSE06; DD-r²SCAN, which is r²SCAN with a share of 1/ε∞ = 0.417 of unscreened exact exchange; the middle-range hybrid HISS; or plain r²SCAN, whose gap is too narrow. The cell has 144 sites, on r²SCAN's lattice, with one mean-value k-point and smooth cutoffs centred on 510 eV (HSE06 and HISS) and 570 eV (DD-r²SCAN and r²SCAN). Each charge's start came from a search of many sites, shapes and spins in r²SCAN and HSE06, on an earlier build. HSE06 relaxed those starts. To find two states that a downhill path joins, one charge's structure is then given the other charge and relaxed. Each method relaxed both states at those spins, and followed each along the line through the minima, with closed shells kept unpolarised. Lower electronic states were searched for at both minima's structures, and not at the other points. The points take a looser SCF tolerance than the default, which moved a test's energy by under 0.2 meV. Where the carrier leaves its orbital on the defect, the difference of the two curves is extended as a straight line. Levels have Kumagai and Oba's correction (Phys. Rev. B 89, 195205), and count from that method's own band edges. The ions beyond the cell are added, as a second vibration that a point charge displaces, to the relaxation energies, Huang–Rhys factors, light, barriers and cross-sections. Cross-sections follow Alkauskas, Yan and Van de Walle (Phys. Rev. B 90, 075202), on each method's anharmonic curves. All take HSE06's electron–phonon coupling with the bands within 26 meV of the edge, uncorrected for the cell's charge, and a point charge's Sommerfeld factor at HSE06's harmonic mean mass. That analysis is by our own code. There is no spin–orbit coupling, dispersion term, vibrational entropy or narrowing of the gap by vibrations.", "lab_check": {"result": "This kind missed most of the marks that were set before it was compared with measurements. Only its levels passed. The figures are HSE06's, mostly for Si, Ge and GaN, and no gate oxide or silicon nitride was checked.", "levels": "Passed in HSE06 and DD-r²SCAN, and missed in the other two. 55 of 57 were found, and missed by 0.13 eV on average (10% of the gap), and by up to 0.67. DD-r²SCAN's missed by 0.13, HISS's by 0.18 and r²SCAN's by 0.28. Differences within a host missed by 0.14 eV, which is 90% of their mean size, though those over 0.2 eV had the right sign in 93% of pairs. The only three in oxides (Ga₂O₃ and ZnO) were all about 0.4 eV too shallow (34 to 71% of their depth). HSE06's gaps of GaN and AlN are 8% too narrow, and the other hybrids' 5 to 16% too wide. Oxides' gaps may be further off.", "relaxation_energies": "Missed. 20 were too large by 0.17 eV on average (53% of the measured mean), as an offset and not a factor, and the other hybrids' were larger still. In GaN about 0.07 eV of that comes from how the measured ones are defined. Changes within a host were good to 28%, and those over 0.1 eV had the right sign in 96% of pairs. Ten phonon energies were 37% too low, largely as they leave out the ions beyond the cell.", "light": "Missed. All 16 energies were too low, by 0.45 eV on average (17%; DD-r²SCAN's missed by 12% and HISS's by 11%) and by up to 1.3 in ZnO, though changes over 0.2 eV within a host all had the right sign. Ten widths in GaN were within 11% on average, but their order was unreliable.", "cross_sections": "Missed badly. 30 of 44 got a value. The 16 that release under three times their relaxation energy were off by a median factor of 10, and by up to 10⁵. The other 14 were off by a median factor of about 6,000, and by up to 10¹⁰ or more, nearly all too low, as were all 7 at attractive centres.", "barriers": "Missed. The cross-sections' own had a value for only 11, which missed by 0.02 eV on average, or as much as their size. Of the 16 classical barriers on the curves, 8 were under 0.1 eV, and the rest were 0.12 to 2.3 eV. So a high barrier or a small cross-section here doesn't show that the real capture is slow."}, "known_error": "A random sample, of 69 levels of 25 defects, was repeated in HSE06 in a cell about twice as large, at one k-point. In gaps over 2 eV the levels moved by 0.3% of the gap on average, the relaxation energies by 1.5% of their mean and the barriers by 5% of theirs. In narrower gaps those were 1.3%, 7% and 27%, the last mostly in a few cases. Cross-sections typically moved under twofold, but at worst by over 10⁵ (in Ge). By the later, fuller set of those repeats, about one in nine distances between the minima, and one in seven Huang–Rhys factors, moved by 10% or more. Searching 26 crossings in all coordinates changed their barriers by about 20% of their mean, and lowered 5 by over 0.1 eV. In a small cell, VASP's HSE06 repeated 172 sums of the two relaxation energies to 0.3% of their mean in the wider gaps, and to 0.5% in the narrower. In one more it ended in another electronic state, and was 55% higher. A barrier that rests on an extended curve is rough. Searching 61 defects again, with three times the random moves, found a lower state at 7 of their 183 stable charges (4%).", "definitions": "Q is the mass-weighted distance along the straight line from the higher charge's minimum (x = 0) to the lower's (x = 1). A charge's relaxation energy is its energy at the other's structure above its own minimum. Its phonon energy is from the cell's curvature along Q about that minimum, and its Huang–Rhys factor counts the phonons in its relaxation. A barrier on the curves is the least classical energy at which the two states meet, with the carrier at its band's edge. Tunnelling or a crossing off the line can make a real activation energy far lower, and a repulsive centre's field adds to it. Marcus's is (released − λ)²/4λ, for the mean relaxation energy λ, where the two are within twofold. A capture is inverted if it releases more than the final charge's relaxation energy. Light's energies are vertical ones, between the level and that band's edge. They're given where they lie in the gap and both charges keep the carrier on the defect, and don't show that it glows. A width is at half height, for a Gaussian. It takes one vibration along the line for all those in the cell, and so is narrower than they would give wherever soft and stiff ones both take part. A cross-section is for direct capture by many phonons alone, into one final structure, and is the coefficient over √(3kT/m), with the density-of-states mass. It leaves out capture through excited or hydrogen-like states, other vibrations, Auger capture and light, so a real one can be far larger. The carrier is taken to be in its band, though many oxides trap holes by themselves. A host's atom between the sites, with an empty site beside it, has sometimes just swung aside by about 1 Å, with its bonds whole. A small v is a vacancy.", "notes_with_values_in_HSE06_unless_they_name_another_method": ["Some of these results are doubtful; see the notes after them."], "band_gap_eV": {"HSE06": 7.82, "DD-r²SCAN": 10.58, "HISS": 8.97, "r²SCAN": 6.61}, "level_above_valence_band_eV": {"HSE06": 5.02, "DD-r²SCAN": 6.72, "HISS": 5.81, "r²SCAN": 4.08}, "distance_between_the_minima_u½Å": {"HSE06": 4.71, "DD-r²SCAN": 4.84, "HISS": 4.74, "r²SCAN": 4.68}, "longest_move_of_an_atom_Å": {"HSE06": 0.75, "DD-r²SCAN": 0.74, "HISS": 0.74, "r²SCAN": 0.75}, "part_of_each_relaxation_energy_from_ions_beyond_the_cell_eV": 0.33, "states": [{"charge": 1, "net_spin_μB": 0, "structure_in_HSE06": "One F lies on a 2-fold site of O, with 2 Si at 1.72 to 1.84 Å. A 2-fold site of O is empty, 2.53 Å from the F. Of the host's other atoms, these have drawn together: Si–Si from 3.06 to 2.44 Å.", "relaxation_energy_eV": {"HSE06": 2.11, "DD-r²SCAN": 2.23, "HISS": 2.23, "r²SCAN": 2.02}, "phonon_energy_meV": {"HSE06": 46, "DD-r²SCAN": 47, "HISS": 47, "r²SCAN": 45}, "Huang_Rhys_factor": {"HSE06": 42.0, "DD-r²SCAN": 43.0, "HISS": 43.0, "r²SCAN": 40.0}}, {"charge": 0, "net_spin_μB": 1, "structure_in_HSE06": "One Si lies between the sites, with 2 O at 1.65 Å and 1 Si at 2.41 Å. One F lies on a 2-fold site of O, with 1 Si at 1.58 Å. A 2-fold site of O is empty, 1.03 Å from the Si and 2.74 Å from the F. A 4-fold site of Si is empty, 1.19 Å from the Si and 1.77 Å from the F. The two empty sites are 1.62 Å apart. Those two atoms are 2.84 Å apart.", "relaxation_energy_eV": {"HSE06": 2.41, "DD-r²SCAN": 2.6, "HISS": 2.53, "r²SCAN": 2.37}, "phonon_energy_meV": {"HSE06": 36, "DD-r²SCAN": 36, "HISS": 36, "r²SCAN": 36}, "Huang_Rhys_factor": {"HSE06": 61.0, "DD-r²SCAN": 66.0, "HISS": 63.0, "r²SCAN": 60.0}}], "electron_capture": {"reaction": "F_O–v_O(+1) + e⁻ → F_O–v_O(0)", "centre": "attractive", "energy_released_eV": {"HSE06": 2.8, "DD-r²SCAN": 3.86, "HISS": 3.17, "r²SCAN": 2.53}, "barrier_rests_on_an_extended_curve_in": "HSE06, HISS and r²SCAN", "barrier_on_the_curves_eV": {"HSE06": 0.04, "DD-r²SCAN": "not found, as the level stops moving", "r²SCAN": 0.0}, "Marcus's_barrier_eV": {"HSE06": 0.03, "DD-r²SCAN": 0.22, "HISS": 0.06, "r²SCAN": 0.01}, "emitted_light_eV": {"HSE06": 0.39, "DD-r²SCAN": 1.26, "HISS": 0.63, "r²SCAN": 0.16}, "its_width_at_0_K_eV": {"DD-r²SCAN": 0.61}, "absorbed_light_that_frees_the_carrier_eV": {"HSE06": 4.91, "DD-r²SCAN": 6.09, "HISS": 5.4, "r²SCAN": 4.55}, "doubts_on_the_cross_section": "With the coupling at F_O–v_O(+1) instead, HSE06 gives 1.4e-14 cm². A value over 8.7e-14 cm² passes what s-wave scattering allows at 300 K, so it only shows that the capture is very fast.", "direct_multiphonon_cross_section_at_300_K_cm²": {"HSE06": 5.2e-13, "HISS": 1.4e-13, "r²SCAN": 1.2e-12}, "its_range_among_the_hybrids_in_decades": 0.6, "in_HSE06": {"coupling_eV_per_u½Å": 0.042, "coupling_taken_at": "F_O–v_O(0)", "Sommerfeld_factor_at_300_K": 25.0, "coefficient_at_300_K_cm³_per_s": 8.6e-06, "cross_section_cm²": {"150 K": 9.6e-13, "450 K": 3.7e-13}, "its_activation_energy_near_300_K_eV": -0.02}}, "hole_capture": {"reaction": "F_O–v_O(0) + h⁺ → F_O–v_O(+1)", "centre": "neutral", "energy_released_eV": {"HSE06": 5.02, "DD-r²SCAN": 6.72, "HISS": 5.81, "r²SCAN": 4.08}, "barrier_on_the_curves_eV": {"HSE06": "over 2.5", "DD-r²SCAN": "over 2.5", "HISS": "over 2.5"}, "Marcus's_barrier_eV": {"HSE06": 0.84, "DD-r²SCAN": 1.92, "HISS": 1.23, "r²SCAN": 0.41}, "emitted_light_eV": {"HSE06": 2.91, "DD-r²SCAN": 4.49, "HISS": 3.57, "r²SCAN": 2.06}, "its_width_at_0_K_eV": {"HSE06": 0.62, "DD-r²SCAN": 0.64, "HISS": 0.64, "r²SCAN": 0.61}, "absorbed_light_that_frees_the_carrier_eV": {"HSE06": 7.43, "DD-r²SCAN": 9.32, "HISS": 8.34, "r²SCAN": 6.45}, "direct_multiphonon_cross_section_at_300_K_cm²": {"HSE06": "under 1e-24", "DD-r²SCAN": "under 1e-24", "HISS": "under 1e-24", "r²SCAN": 9.8e-21}, "in_HSE06": {"coupling_eV_per_u½Å": 0.059, "coupling_taken_at": "F_O–v_O(+1)", "Sommerfeld_factor_at_300_K": 1.0}}, "agreement_between_methods": {"the_level_lies": {"in the gap's upper half": "HSE06, DD-r²SCAN, HISS and r²SCAN"}, "the_lower_barrier_on_the_curves_is": {"the electron's": "HSE06, HISS and r²SCAN"}, "the_electron's_capture_is": {"inverted": "HSE06, DD-r²SCAN, HISS and r²SCAN"}, "the_hole's_capture_is": {"inverted": "HSE06, DD-r²SCAN, HISS and r²SCAN"}, "range_of_λ_among_the_hybrids_as_percent_of_its_mean": 6}, "atoms_in_HSE06": {"orbital_that_takes_the_carrier": "By Löwdin's projections at x = 0.43 and one k-point, which can make like atoms differ, it has 66% on Si1 (mostly p), 9% on Si2 (mostly p), 6% on O1 (mostly p) and 6% on O2 (mostly p), and 0% on the half of the atoms that is furthest from the defect.", "bonds_and_near_distances_that_change_most_Å_from_+1_to_0": ["Si1–F1 1.836 → 2.838", "Si3–F1 1.721 → 1.580", "Si1–O1 1.590 → 1.649", "Si1–O2 1.599 → 1.654", "Si3–O3 1.574 → 1.603", "Si1–Si2 2.438 → 2.411"], "columns": "atom | place at x = 0, in Å from the defect's middle | move to x = 1, in Å | moments at x = 0 and 1, in μB | Bader charges likewise", "nearest_atoms": ["F1 | -0.85 -0.28 -0.89 | -0.24 -0.14 -0.02 | 0.00 0.01 | -0.91 -0.88", "Si1 | 0.36 0.74 0.03 | 0.49 0.43 0.36 | 0.00 0.55 | 2.07 1.73", "Si2 | 1.34 -1.03 1.39 | 0.00 0.05 -0.03 | 0.00 0.11 | 2.98 2.53", "Si3 | -1.05 -1.46 -2.13 | -0.05 -0.01 0.03 | 0.00 0.00 | 3.35 3.36", "O1 | -0.68 1.73 0.72 | 0.04 0.05 0.04 | 0.00 0.07 | -1.67 -1.67", "O2 | 1.06 1.41 -1.24 | 0.00 0.01 0.01 | 0.00 0.06 | -1.66 -1.67", "O3 | -1.55 -2.73 -1.33 | -0.07 -0.13 -0.14 | 0.00 0.00 | -1.67 -1.67"]}, "curves_in_HSE06": {"columns": "x | Q in u½Å | the cell's energy in eV above its own minimum, of F_O–v_O(+1) | of F_O–v_O(0). Brackets mark a point that the curve leaves out, as one charge's electrons are changing their state there or before it, and a dash one that wasn't obtained.", "points": ["-0.46 | -2.15 | 2.690 | –", "-0.37 | -1.76 | 1.471 | –", "-0.28 | -1.30 | 0.636 | –", "-0.21 | -0.97 | 0.308 | (2.769)", "0.00 | 0.00 | 0.000 | 2.078", "0.14 | 0.67 | 0.076 | 1.641", "0.29 | 1.34 | 0.244 | 1.239", "0.43 | 2.02 | 0.458 | 0.866", "0.57 | 2.69 | 0.706 | 0.529", "0.71 | 3.36 | 0.998 | 0.253", "0.86 | 4.03 | 1.349 | 0.067", "1.00 | 4.71 | 1.779 | 0.000", "1.21 | 5.69 | 2.575 | 0.159", "1.40 | 6.61 | 3.511 | 0.606", "1.61 | 7.58 | 4.708 | 1.391", "1.84 | 8.65 | 6.226 | 2.575"]}, "host_crystal": {"primitive_cell_Å": ["4.9192 0.0000 0.0000", "-2.4596 4.2602 0.0000", "0.0000 0.0000 5.4160"], "supercell_matrix": [[-2, 1, 0], [-2, -3, 0], [2, 1, 2]], "nearest_image_Å": 13, "means_over_directions_in_r²SCAN": {"optical_permittivity": 2.4, "static_permittivity": 4.5, "mean_longitudinal_optical_phonon_meV": 124}, "masses_of_one_band_and_valley_in_HSE06": {"electron": {"density_of_states": 0.49, "harmonic_mean": 0.49}, "hole": {"density_of_states": 4.2, "harmonic_mean": 3.0}}}, "notes_on_the_results": {"notes_with_values_in_HSE06_unless_they_name_another_method": ["In HSE06 and HISS the bound on the hole's barrier holds only on this straight line. Two parabolas with the mean relaxation energy would cross at under half that height, so a bent path may be far lower.", "In HSE06, DD-r²SCAN, HISS and r²SCAN an atom moves by over 0.6 Å, so one straight vibration describes the change only roughly.", "In DD-r²SCAN the level stops moving along the line before it reaches the conduction band. An excited state, which an extended curve may follow, or other motions could still take it there, so this doesn't show that electrons are captured slowly.", "In r²SCAN the carrier changes its orbital on the defect between the minima. The curves keep to one orbital, so barriers beyond that change are less sure.", "A level that involves a strongly relaxed state can depend on the cell. "]}, "run_times": ["HSE06 relaxation and search for lower electronic states in our DFT code, 3 runs (143 atoms): 16 to 21 s each on one H100.", "HSE06 in our DFT code: both charges' relaxations, the points of both curves, and the searches for lower electronic states (143 atoms): 119 s on one H100.", "HSE06 relaxation of the perfect supercell, and band edges in the primitive cell, in our DFT code (144 atoms): 15 s on one H200.", "HSE06 electron–phonon couplings with the band edges in our DFT code (143 atoms): 106 s on one H100.", "DD-r²SCAN in our DFT code: both charges' relaxations, the points of both curves, and the searches for lower electronic states (143 atoms): 208 s on one H100.", "DD-r²SCAN relaxation of the perfect supercell, and band edges in the primitive cell, in our DFT code (144 atoms): 16 s on one H200.", "HISS in our DFT code: both charges' relaxations, the points of both curves, and the searches for lower electronic states (143 atoms): 170 s on one H100.", "HISS relaxation of the perfect supercell, and band edges in the primitive cell, in our DFT code (144 atoms): 24 s on one H200.", "r²SCAN in our DFT code: both charges' relaxations, the points of both curves, and the searches for lower electronic states (143 atoms): 646 s on 32 vCPUs (AMD EPYC 9755).", "r²SCAN relaxation of the perfect supercell, and band edges in the primitive cell, in our DFT code (144 atoms): 10 s on 32 vCPUs (AMD EPYC)."]}